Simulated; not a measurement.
{"formula": "KFe2Mo2O10H3", "space_group": "C2/m", "property": "infrared spectrum", "method": {"name": "r²SCAN+U (U = 2.5 eV on Fe and 2.7 eV on Mo), from the harmonic vibrations at Γ and the Born charges, with those charges from Berry phases, and with the electronic permittivity in HSE06", "program": "dft", "known_error": "In our tests of r²SCAN on 200 measured infrared and Raman lines of 41 crystals, half of the frequencies were within 1.6% and nine in ten within 7%, soft ones worst, but no intensity was compared with a measurement; none of those tests was on a magnet."}, "notes": ["In our tests HSE06's electronic permittivity was 5% below the measured one in MnO, and 7 to 25% below PBEsol+U's in four oxides.", "By symmetry, the optical modes are 13Ag + 8Bg, seen in Raman spectra alone; and 12Au + 18Bu, seen in infrared spectra alone.", "Only a few kinds of bond are examined in naming a mode's motion, so it may also stretch others.", "The lines are at their harmonic, transverse frequencies, and a negative one is imaginary. Stability away from Γ wasn't calculated. Intensities are areas, averaged over directions and for a mole of the formula as it's written. A relative one has the largest as 100, and is null where symmetry forbids the line. Brackets give the direction of the field that is absorbed. Only the main shares of the kinetic energy are given.", "The remaining notes are on the crystal's structure and ground state.", "In our tests on oxides, the gap in r²SCAN with a U missed measured ones by 0.5 eV on average, and was about as often too wide as too narrow.", "r²SCAN+U can choose the wrong magnetic order, or give one to a crystal that really has none."], "caution": "Some of these results are doubtful; see the notes after them.", "values": {"infrared_active_lines": 30, "strongest_line_cm-1": null, "as_calculated_for_the_unstable_structure": {"strongest_line_cm-1": null, "its_intensity_km_per_mol": null, "total_intensity_km_per_mol": 19093, "highest_polar_longitudinal_frequency_cm-1": 3585, "lines": [{"frequency_cm-1": -659, "symmetry": "Bu (⊥ b)", "relative_intensity": 100, "raman_active": false, "kinetic_energy": "H 75%"}, {"frequency_cm-1": -96, "symmetry": "Bg", "relative_intensity": null, "raman_active": true, "kinetic_energy": "O 99%"}, {"frequency_cm-1": 77, "symmetry": "Au (∥ b)", "relative_intensity": 0, "raman_active": false, "kinetic_energy": "O 51%, Fe 26%, K 20%"}, {"frequency_cm-1": 96, "symmetry": "Ag", "relative_intensity": null, "raman_active": true, "kinetic_energy": "Mo 52%, O 48%"}, {"frequency_cm-1": 101, "symmetry": "Bg", "relative_intensity": null, "raman_active": true, "kinetic_energy": "Mo 61%, O 39%"}, {"frequency_cm-1": 113, "symmetry": "Au (∥ b)", "relative_intensity": 0, "raman_active": false, "kinetic_energy": "Fe 56%, O 30%"}, {"frequency_cm-1": 118, "symmetry": "Bu (⊥ b)", "relative_intensity": 1, "raman_active": false, "kinetic_energy": "K 69%, O 25%"}, {"frequency_cm-1": 121, "symmetry": "Ag", "relative_intensity": null, "raman_active": true, "kinetic_energy": "Mo 60%, O 40%"}, {"frequency_cm-1": 133, "symmetry": "Au (∥ b)", "relative_intensity": 0, "raman_active": false, "kinetic_energy": "Fe 39%, K 33%, O 28%"}, {"frequency_cm-1": 148, "symmetry": "Bu (⊥ b)", "relative_intensity": 0, "raman_active": false, "kinetic_energy": "K 82%"}, {"frequency_cm-1": 162, "symmetry": "Au (∥ b)", "relative_intensity": 0, "raman_active": false, "kinetic_energy": "Fe 51%, O 35%"}, {"frequency_cm-1": 175, "symmetry": "Bu (⊥ b)", "relative_intensity": 1, "raman_active": false, "kinetic_energy": "Fe 34%, O 32%, Mo 19%"}, {"frequency_cm-1": 176, "symmetry": "Ag", "relative_intensity": null, "raman_active": true, "kinetic_energy": "O 81%, Mo 19%"}, {"frequency_cm-1": 178, "symmetry": "Bg", "relative_intensity": null, "raman_active": true, "kinetic_energy": "O 96%"}, {"frequency_cm-1": 180, "symmetry": "Bu (⊥ b)", "relative_intensity": 0, "raman_active": false, "kinetic_energy": "O 72%"}, {"frequency_cm-1": 192, "symmetry": "Au (∥ b)", "relative_intensity": 1, "raman_active": false, "kinetic_energy": "O 34%, Fe 27%, K 23%"}, {"frequency_cm-1": 194, "symmetry": "Bu (⊥ b)", "relative_intensity": 1, "raman_active": false, "kinetic_energy": "O 43%, Fe 39%"}, {"frequency_cm-1": 234, "symmetry": "Bu (⊥ b)", "relative_intensity": 2, "raman_active": false, "kinetic_energy": "O 51%, Fe 37%"}, {"frequency_cm-1": 234, "symmetry": "Au (∥ b)", "relative_intensity": 0, "raman_active": false, "kinetic_energy": "O 58%, Fe 41%"}, {"frequency_cm-1": 238, "symmetry": "Bu (⊥ b)", "relative_intensity": 3, "raman_active": false, "kinetic_energy": "Fe 57%, O 24%"}, {"frequency_cm-1": 257, "symmetry": "Bg", "relative_intensity": null, "raman_active": true, "kinetic_energy": "O 94%"}, {"frequency_cm-1": 298, "symmetry": "Bu (⊥ b)", "relative_intensity": 1, "raman_active": false, "kinetic_energy": "O 92%"}, {"frequency_cm-1": 311, "symmetry": "Ag", "relative_intensity": null, "raman_active": true, "kinetic_energy": "O 96%"}, {"frequency_cm-1": 314, "symmetry": "Au (∥ b)", "relative_intensity": 3, "raman_active": false, "kinetic_energy": "O 73%, Fe 21%", "motion": "shifts OH groups"}, {"frequency_cm-1": 322, "symmetry": "Bg", "relative_intensity": null, "raman_active": true, "kinetic_energy": "O 98%"}, {"frequency_cm-1": 325, "symmetry": "Bu (⊥ b)", "relative_intensity": 1, "raman_active": false, "kinetic_energy": "O 77%"}, {"frequency_cm-1": 329, "symmetry": "Ag", "relative_intensity": null, "raman_active": true, "kinetic_energy": "O 85%"}, {"frequency_cm-1": 349, "symmetry": "Au (∥ b)", "relative_intensity": 2, "raman_active": false, "kinetic_energy": "O 88%"}, {"frequency_cm-1": 353, "symmetry": "Ag", "relative_intensity": null, "raman_active": true, "kinetic_energy": "O 91%"}, {"frequency_cm-1": 392, "symmetry": "Ag", "relative_intensity": null, "raman_active": true, "kinetic_energy": "O 97%"}, {"frequency_cm-1": 403, "symmetry": "Au (∥ b)", "relative_intensity": 0, "raman_active": false, "kinetic_energy": "O 84%"}, {"frequency_cm-1": 412, "symmetry": "Bg", "relative_intensity": null, "raman_active": true, "kinetic_energy": "O 90%"}, {"frequency_cm-1": 420, "symmetry": "Bu (⊥ b)", "relative_intensity": 5, "raman_active": false, "kinetic_energy": "O 85%"}, {"frequency_cm-1": 503, "symmetry": "Bu (⊥ b)", "relative_intensity": 16, "raman_active": false, "kinetic_energy": "O 39%, Fe 33%, H 27%"}, {"frequency_cm-1": 623, "symmetry": "Ag", "relative_intensity": null, "raman_active": true, "kinetic_energy": "O 90%", "motion": "shifts OH groups"}, {"frequency_cm-1": 757, "symmetry": "Ag", "relative_intensity": null, "raman_active": true, "kinetic_energy": "O 79%, Mo 21%", "motion": "stretches Mo–O"}, {"frequency_cm-1": 768, "symmetry": "Bu (⊥ b)", "relative_intensity": 28, "raman_active": false, "kinetic_energy": "O 80%, Mo 20%", "motion": "stretches Mo–O"}, {"frequency_cm-1": 788, "symmetry": "Bu (⊥ b)", "relative_intensity": 21, "raman_active": false, "kinetic_energy": "H 81%, O 16%", "motion": "turns OH groups"}, {"frequency_cm-1": 812, "symmetry": "Bg", "relative_intensity": null, "raman_active": true, "kinetic_energy": "O 79%, Mo 19%", "motion": "stretches Mo–O"}, {"frequency_cm-1": 821, "symmetry": "Au (∥ b)", "relative_intensity": 22, "raman_active": false, "kinetic_energy": "O 79%, Mo 20%", "motion": "stretches Mo–O"}, {"frequency_cm-1": 854, "symmetry": "Au (∥ b)", "relative_intensity": 5, "raman_active": false, "kinetic_energy": "H 95%", "motion": "turns OH groups"}, {"frequency_cm-1": 859, "symmetry": "Bg", "relative_intensity": null, "raman_active": true, "kinetic_energy": "H 94%", "motion": "turns OH groups"}, {"frequency_cm-1": 863, "symmetry": "Ag", "relative_intensity": null, "raman_active": true, "kinetic_energy": "O 82%", "motion": "stretches Mo–O"}, {"frequency_cm-1": 872, "symmetry": "Bu (⊥ b)", "relative_intensity": 7, "raman_active": false, "kinetic_energy": "O 80%", "motion": "stretches Mo–O"}, {"frequency_cm-1": 924, "symmetry": "Ag", "relative_intensity": null, "raman_active": true, "kinetic_energy": "O 92%", "motion": "stretches Mo–O"}, {"frequency_cm-1": 933, "symmetry": "Bu (⊥ b)", "relative_intensity": 6, "raman_active": false, "kinetic_energy": "O 91%", "motion": "stretches Mo–O"}, {"frequency_cm-1": 989, "symmetry": "Ag", "relative_intensity": null, "raman_active": true, "kinetic_energy": "H 85%", "motion": "turns OH groups"}, {"frequency_cm-1": 1307, "symmetry": "Au (∥ b)", "relative_intensity": 3, "raman_active": false, "kinetic_energy": "H 97%"}, {"frequency_cm-1": 1699, "symmetry": "Bu (⊥ b)", "relative_intensity": 0, "raman_active": false, "kinetic_energy": "H 96%"}, {"frequency_cm-1": 3559, "symmetry": "Ag", "relative_intensity": null, "raman_active": true, "kinetic_energy": "H 94%", "motion": "stretches O–H"}, {"frequency_cm-1": 3561, "symmetry": "Bu (⊥ b)", "relative_intensity": 35, "raman_active": false, "kinetic_energy": "H 94%", "motion": "stretches O–H"}]}}, "structure": {"cell": {"a": 9.557, "b": 6.645, "c": 7.829, "beta": 116.21}, "sites": [["K", "2a", 0, 0, 0], ["Fe", "4f", 0.25, 0.25, 0.5], ["Mo", "4i", 0.4203, 0, 0.2182], ["O", "4i", 0.1423, 0, 0.5751], ["O", "4i", 0.2825, 0, 0.9817], ["O", "4i", 0.3189, 0, 0.366], ["O", "8j", 0.0395, 0.2832, 0.2634], ["H", "2c", 0, 0, 0.5], ["H", "4i", 0.177, 0, 0.7124]], "relaxed_in": "r²SCAN+U (U = 2.5 eV on Fe and 2.7 eV on Mo)", "starting_structure": "a calculated one from the Materials Cloud three-dimensional crystals database, as copied in the data set Massive Atomic Diversity"}, "ground_state": {"method": "r²SCAN+U", "program": "dft", "energy_above_hull_meV_per_atom": 14, "magnetic_order": "antiferromagnetic"}, "notes_on_the_results": {"notes": ["The mode at 659i cm⁻¹ would give the strongest line if its frequency were real. No line or strength counts as a value, since the structure is unstable.", "The Born charges, as means over directions and each element's atoms, are 1.30 for K, 2.39 for Fe, 4.00 for Mo, −1.64 for O and 0.77 for H. A line's dipole needn't follow from the mean Born charges, since their principal values run from 1.88 to 3.13 for Fe, from −3.36 to −0.66 for O and from 0.18 to 2.76 for H.", "An imaginary frequency means that in r²SCAN+U the crystal would distort along that vibration. Moving the atoms along the vibration at 659i cm⁻¹ would lower the space group to Cm.", "A proton lies in a short hydrogen bond, which harmonic vibrations describe poorly."]}, "run_times": {"this_property": ["r²SCAN+U finite-difference Γ-point phonons with their ground state (18 atoms, 75 k-points, spin-polarised): 17 min on 16 vCPUs (AMD EPYC).", "r²SCAN+U single point with Berry-phase polarisation, 34 runs (18 atoms, 100 k-points, spin-polarised): 20 to 50 s each on 16 vCPUs (AMD EPYC), summing to 19 min.", "HSE06 single point (18 atoms, 18 k-points, spin-polarised): 5.8 min on 16 vCPUs (AMD EPYC).", "HSE06 DFPT permittivity and Born charges with their ground state (18 atoms, 18 k-points, further k-points of its own for the field's response, spin-polarised): 5.7 min on 16 vCPUs (AMD EPYC).", "Together these used 13 vCPU-hours."]}}